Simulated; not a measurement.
{"material": "amorphous SiO₂/largely crystalline HfO₂ with an oxide layer of 50% La and 50% Sm", "family": "dipole layers between amorphous silica and largely crystalline hafnia", "design": {"dopant": "La", "codopant": "Sm", "share": 50}, "added_cations_1e14_per_cm2": {"La": 3.63, "Sm": 3.63}, "method": "Learned potentials made this structure. NEP89 quenched the two films, and PET-MAD relaxed them, and then, with every mass set to 25 u, melted the middle of the stack at 5000 K, held it at 3200 K for 4.5 ps, cooled it to 1400 K in 9 ps and then to 100 K, and relaxed it. r²SCAN in our DFT code at 500 eV (PAW, Γ point, dipole correction) then relaxed it for up to 12 steps, towards 0.12 eV/Å. Atoms tagged 0 stayed where the potentials put them, and those tagged 2 moved as one body. The undoped stacks' and crystalline oxides' values were calculated beforehand in our DFT code, with the same PAW files. A threshold shift is the vacuum step of a blank, which is the same stack with a layer of HfO₂, less this stack's. The learned potential is poor for open 4f shells, so it melted Y in place of Sm, and only the DFT relaxation tells the two apart. There Sm is trivalent, with its 4f electrons held in the core, so their levels are left out of the gap.", "check_against_measurements": "This method missed its check: for six elements, differences between mean shifts were 0.32 V off, where 0.25 was allowed and predicting no change gives 0.44. That supports a large change's direction, and not its size. The other quantities are unchecked. No measured shift was compared for Sm.", "limits": "There is no silicon channel, gate metal or fixed charge, and the layer was put at the interface by hand. The potentials have no explicit long-range electrostatics. PET-MAD's energies favour large dipoles more than r²SCAN's do, so it probably exaggerates differences between layers. The slab's free faces can set its gap. The melt's height is fixed by an assumed volume for each oxide, which the added thickness mostly repeats.", "note": "This is one small glass. Its step scatters from glass to glass by 0.6 to 1.2 V, depending on the layer, so only the mean of many is a prediction. A state's shares are as our DFT code divides it among the atoms, and another division would give other shares.", "caution": "Some of these results are doubtful; see the notes after them.", "zero_of_the_shifts": "The blank only adds HfO₂ to HfO₂, which should shift nothing, yet its vacuum step lies 0.26 ± 0.05 V from that of the stack with no layer, for an unknown cause. So the zero of these shifts is unsure by about that much, and those from the blank were mostly more negative than the measured ones.", "threshold_shift_of_all_cells_V": {"mean": -0.546, "standard_error": 0.072, "cells": 128, "mean_from_the_stack_with_no_layer": -0.282}, "r2SCAN": {"vacuum_step_hafnia_less_silica_eV": -2.078, "slab_gap_eV": 3.873, "highest_filled_state_shares": {"Si": 0.04, "O": 0.95, "Hf": 0.0, "La": 0.0, "Sm": 0.01}, "lowest_empty_state_shares": {"Si": 0.0, "O": 0.46, "Hf": 0.26, "La": 0.24, "Sm": 0.04}, "threshold_shift_V": 0.811, "largest_force_left_eV_per_angstrom": 0.079, "dopants": {"La": {"effective_coordination_number": 5.27, "oxygen_bond_angstrom": 2.404, "share_of_its_oxygens_on_Si": 0.36, "share_of_its_oxygens_on_Hf": 0.68}, "Sm": {"effective_coordination_number": 5.24, "oxygen_bond_angstrom": 2.328, "share_of_its_oxygens_on_Si": 0.44, "share_of_its_oxygens_on_Hf": 0.5}}, "Si_O_Si_bridges": 42, "oxygens_on_one_Si": 12, "O_O_bonds": 0}, "structure_from_the_learned_potentials": {"cell_angstrom": [10.5, 10.5, 29.0], "elements": "Si O Si O O O O O O Si O O Si O O O Si O O O Si O O O Si O O O O O Si O Si Si Si Si Si Si O O O O O Si Si O O O Si O O Si O Si Si O O Si O Si O O O O Si O O O O O Si O O O O Hf O O O O Hf O O Hf O Hf Hf O O O O O Hf O Hf O Hf O Hf Hf Hf O Hf O Hf O Hf O Hf O O Hf O O Hf O Hf O O O O O O Hf Hf Hf Hf O O O O Hf O O O O O O O O O Hf O O La Sm O O O La O Sm La O O O O O Sm Sm La O O O", "tags": "11010110011110111000000011111010111100011100100100101001100110111001000112222112122212121111211211121212221122211211221112111221122222221111221211111111111111111111", "positions_angstrom": [[7.449, 3.292, 13.742], [7.205, 3.471, 12.15], [9.562, 9.841, 6.405], [9.184, 6.999, 12.292], [8.583, 8.67, 5.797], [8.544, 2.118, 13.947], [10.474, 9.709, 11.923], [3.155, 3.699, 7.961], [9.185, 4.072, 5.701], [4.581, 6.81, 10.401], [2.043, 9.317, 10.324], [0.587, 7.333, 10.609], [7.386, 7.409, 9.568], [2.905, 9.26, 7.693], [4.016, 0.257, 9.775], [5.963, 3.305, 9.871], [3.278, 9.38, 9.278], [1.441, 1.63, 7.396], [7.373, 2.01, 5.88], [2.531, 6.176, 7.41], [7.741, 3.559, 6.332], [5.068, 5.57, 7.69], [2.299, 7.861, 5.47], [6.284, 1.317, 8.152], [1.114, 8.64, 11.452], [1.258, 3.03, 9.681], [6.14, 6.498, 10.032], [2.003, 4.17, 11.942], [0.411, 7.32, 15.786], [8.574, 0.166, 7.422], [6.821, 6.152, 14.512], [7.752, 3.458, 7.987], [4.175, 0.612, 11.364], [7.09, 2.426, 9.063], [3.106, 3.128, 12.552], [5.808, 3.033, 11.443], [7.122, 0.737, 6.895], [2.515, 6.272, 5.793], [0.587, 4.054, 7.416], [1.622, 8.082, 12.918], [8.113, 1.713, 10.063], [3.613, 5.632, 9.804], [2.121, 0.061, 5.492], [1.067, 1.28, 5.827], [7.951, 8.09, 12.365], [4.037, 5.784, 5.316], [10.129, 0.573, 5.493], [4.29, 8.157, 9.552], [3.575, 5.255, 8.245], [0.416, 9.106, 6.917], [5.599, 1.417, 11.646], [7.108, 8.424, 6.496], [4.544, 3.801, 12.112], [5.492, 5.781, 6.13], [1.964, 9.177, 6.367], [8.734, 6.525, 9.689], [4.208, 9.86, 12.345], [1.657, 3.068, 8.132], [7.347, 8.009, 8.056], [0.711, 3.573, 11.108], [7.512, 8.498, 10.838], [6.373, 9.893, 6.337], [4.301, 6.924, 11.965], [10.212, 4.846, 10.975], [9.826, 6.385, 10.869], [0.985, 2.749, 5.118], [1.237, 5.369, 5.245], [0.032, 2.394, 11.908], [6.233, 7.219, 5.864], [6.572, 4.59, 5.804], [0.334, 4.105, 5.815], [2.669, 6.904, 18.003], [2.027, 3.786, 19.496], [2.326, 8.159, 22.061], [0.563, 3.226, 23.876], [4.074, 7.046, 22.348], [5.82, 5.639, 21.862], [9.326, 1.503, 18.177], [4.463, 9.649, 18.899], [7.579, 0.419, 23.813], [5.823, 0.306, 19.695], [4.07, 3.23, 23.875], [0.569, 0.417, 23.819], [4.068, 1.795, 22.35], [7.648, 6.87, 15.741], [0.574, 7.043, 22.355], [0.472, 2.966, 18.488], [7.566, 3.229, 23.872], [5.325, 5.714, 14.696], [5.709, 1.853, 18.294], [0.636, 6.81, 20.178], [6.941, 4.676, 18.709], [9.317, 4.378, 23.45], [0.428, 1.495, 20.156], [7.629, 2.863, 18.581], [2.313, 0.382, 21.865], [9.297, 0.182, 19.71], [0.237, 3.034, 16.456], [4.149, 8.377, 17.21], [2.316, 4.378, 23.45], [2.461, 5.767, 19.666], [5.818, 2.91, 22.055], [9.374, 5.894, 19.634], [4.067, 5.67, 23.816], [0.564, 1.792, 22.348], [4.081, 8.478, 23.876], [5.478, 2.224, 16.098], [7.524, 2.628, 16.596], [5.82, 4.38, 23.444], [7.574, 8.478, 23.874], [5.825, 8.162, 22.053], [5.809, 6.086, 19.599], [4.322, 0.784, 15.456], [9.318, 5.638, 21.869], [0.824, 7.794, 17.696], [2.869, 3.15, 14.132], [9.328, 9.631, 23.445], [9.328, 8.16, 22.061], [6.037, 2.835, 14.344], [0.454, 5.362, 18.089], [3.957, 3.237, 16.76], [0.579, 8.475, 23.882], [3.888, 8.078, 15.249], [3.746, 2.893, 18.733], [7.577, 8.45, 17.217], [7.57, 1.794, 22.344], [5.827, 9.628, 23.445], [9.303, 3.876, 19.322], [4.305, 4.7, 19.302], [5.822, 0.386, 21.862], [7.566, 5.671, 23.822], [7.574, 7.046, 22.349], [4.071, 0.419, 23.818], [2.316, 2.906, 22.064], [9.323, 0.385, 21.858], [2.311, 5.634, 21.866], [4.017, 6.968, 20.302], [5.935, 9.328, 16.496], [5.742, 7.271, 18.017], [7.512, 9.73, 19.008], [0.568, 5.667, 23.827], [2.326, 9.628, 23.45], [7.558, 1.568, 20.21], [9.317, 2.913, 22.056], [5.392, 9.488, 14.154], [2.254, 1.728, 15.641], [4.095, 1.523, 20.225], [2.153, 1.71, 17.994], [7.637, 6.814, 20.254], [2.244, 10.346, 19.527], [9.142, 7.115, 17.983], [10.476, 9.022, 14.207], [3.272, 6.302, 13.75], [0.602, 0.428, 14.957], [8.846, 9.582, 16.205], [2.2, 9.246, 17.348], [6.841, 7.269, 13.27], [8.222, 9.442, 13.219], [9.029, 0.973, 11.822], [9.292, 1.269, 15.894], [9.63, 5.404, 16.155], [0.077, 9.33, 19.035], [3.019, 1.675, 11.839], [7.86, 4.811, 14.309]]}, "structure_after_r2SCAN": {"cell_angstrom": [10.5, 10.5, 29.0], "elements": "Si O Si O O O O O O Si O O Si O O O Si O O O Si O O O Si O O O O O Si O Si Si Si Si Si Si O O O O O Si Si O O O Si O O Si O Si Si O O Si O Si O O O O Si O O O O O Si O O O O Hf O O O O Hf O O Hf O Hf Hf O O O O O Hf O Hf O Hf O Hf Hf Hf O Hf O Hf O Hf O Hf O O Hf O O Hf O Hf O O O O O O Hf Hf Hf Hf O O O O Hf O O O O O O O O O Hf O O La Sm O O O La O Sm La O O O O O Sm Sm La O O O", "tags": "11010110011110111000000011111010111100011100100100101001100110111001000112222112122212121111211211121212221122211211221112111221122222221111221211111111111111111111", "positions_angstrom": [[7.293, 3.154, 13.544], [6.978, 3.574, 12.024], [9.562, 9.841, 6.405], [9.187, 6.835, 12.206], [8.583, 8.67, 5.797], [8.334, 1.926, 13.682], [10.461, 9.35, 11.789], [3.155, 3.699, 7.961], [9.185, 4.072, 5.701], [4.594, 6.854, 10.411], [2.047, 9.021, 10.252], [0.607, 6.988, 10.5], [7.374, 7.362, 9.533], [2.905, 9.26, 7.693], [3.803, 0.292, 9.751], [5.831, 3.349, 9.736], [3.273, 9.331, 9.262], [1.441, 1.63, 7.396], [7.373, 2.01, 5.88], [2.531, 6.176, 7.41], [7.741, 3.559, 6.332], [5.068, 5.57, 7.69], [2.299, 7.861, 5.47], [6.284, 1.317, 8.152], [1.116, 8.305, 11.339], [1.227, 2.96, 9.665], [6.139, 6.469, 10.051], [1.797, 4.14, 11.896], [0.415, 6.88, 15.725], [8.574, 0.166, 7.422], [6.821, 5.976, 14.364], [7.752, 3.458, 7.987], [4.037, 0.636, 11.325], [7.03, 2.464, 9.043], [2.94, 3.124, 12.47], [5.623, 3.091, 11.299], [7.122, 0.737, 6.895], [2.515, 6.272, 5.793], [0.587, 4.054, 7.416], [1.641, 7.736, 12.791], [8.024, 1.774, 10.076], [3.601, 5.701, 9.794], [2.121, 0.061, 5.492], [1.067, 1.28, 5.827], [7.982, 7.948, 12.304], [4.037, 5.784, 5.316], [10.129, 0.573, 5.493], [4.414, 8.226, 9.551], [3.575, 5.255, 8.245], [0.416, 9.106, 6.917], [5.423, 1.487, 11.516], [7.108, 8.424, 6.496], [4.333, 3.833, 11.969], [5.492, 5.781, 6.13], [1.964, 9.177, 6.367], [8.692, 6.437, 9.6], [4.11, 9.868, 12.262], [1.657, 3.068, 8.132], [7.347, 8.009, 8.056], [0.562, 3.43, 11.058], [7.564, 8.452, 10.8], [6.373, 9.893, 6.337], [4.326, 6.979, 11.985], [9.963, 4.605, 10.906], [9.76, 6.177, 10.771], [0.985, 2.749, 5.118], [1.237, 5.369, 5.245], [0.019, 2.195, 11.876], [6.233, 7.219, 5.864], [6.572, 4.59, 5.804], [0.334, 4.105, 5.815], [2.61, 6.381, 17.838], [2.033, 3.454, 19.272], [2.317, 7.785, 21.902], [0.554, 2.852, 23.717], [4.066, 6.671, 22.188], [5.812, 5.265, 21.702], [9.264, 1.163, 17.996], [4.447, 9.296, 18.724], [7.57, 0.045, 23.653], [5.798, -0.041, 19.522], [4.062, 2.856, 23.715], [0.56, 0.043, 23.659], [4.06, 1.42, 22.19], [7.691, 6.627, 15.58], [0.566, 6.668, 22.195], [0.438, 2.638, 18.302], [7.558, 2.854, 23.712], [5.308, 5.647, 14.602], [5.723, 1.519, 18.126], [0.624, 6.371, 19.947], [7.194, 4.439, 18.619], [9.308, 4.004, 23.29], [0.41, 1.129, 19.987], [7.648, 2.519, 18.445], [2.304, 0.008, 21.705], [9.272, -0.16, 19.546], [0.192, 2.686, 16.266], [4.088, 7.939, 17.112], [2.308, 4.003, 23.29], [2.514, 5.387, 19.562], [5.81, 2.536, 21.895], [9.252, 5.423, 19.456], [4.058, 5.295, 23.656], [0.556, 1.418, 22.188], [4.072, 8.104, 23.716], [5.485, 1.97, 15.935], [7.506, 2.447, 16.45], [5.811, 4.005, 23.284], [7.566, 8.104, 23.714], [5.816, 7.788, 21.893], [5.838, 5.721, 19.46], [4.358, 0.535, 15.256], [9.309, 5.264, 21.709], [0.739, 7.326, 17.675], [2.761, 3.261, 14.057], [9.319, 9.256, 23.286], [9.319, 7.786, 21.901], [5.897, 2.751, 14.217], [0.227, 4.85, 17.914], [3.986, 2.971, 16.631], [0.571, 8.101, 23.722], [3.627, 7.777, 15.182], [3.738, 2.532, 18.571], [7.54, 8.11, 17.08], [7.561, 1.42, 22.184], [5.819, 9.253, 23.285], [9.319, 3.386, 19.332], [4.391, 4.273, 19.25], [5.813, 0.011, 21.702], [7.557, 5.297, 23.662], [7.566, 6.671, 22.189], [4.062, 0.045, 23.658], [2.307, 2.532, 21.905], [9.314, 0.011, 21.698], [2.302, 5.26, 21.706], [4.038, 6.62, 20.137], [5.85, 8.875, 16.311], [5.716, 6.854, 17.871], [7.471, 9.397, 18.849], [0.56, 5.293, 23.667], [2.317, 9.254, 23.29], [7.527, 1.214, 20.063], [9.308, 2.538, 21.896], [5.152, 9.026, 13.98], [2.229, 1.521, 15.402], [4.085, 1.167, 20.063], [2.144, 1.376, 17.796], [7.612, 6.51, 20.129], [2.203, 10.018, 19.339], [9.096, 6.765, 17.864], [10.482, 8.632, 14.148], [3.199, 5.988, 13.651], [0.584, 0.144, 14.747], [8.84, 9.241, 16.137], [2.141, 8.766, 17.349], [6.855, 7.087, 13.131], [8.255, 9.249, 13.221], [9.005, 0.69, 11.676], [9.192, 0.952, 15.64], [9.57, 5.014, 15.934], [0.026, 8.959, 18.955], [2.855, 1.632, 11.885], [7.804, 4.614, 14.163]]}, "notes_on_the_results": {"known_limit": "Where our DFT code holds a lanthanide's 4f shell in the core, it uses pslibrary's PAW files with an added f projector. That projector was set by agreement with VASP, so a repeat in VASP isn't wholly independent. "}, "run_times": ["melt and quench of 2 cells with the learned potential PET-MAD, 64 runs (164 atoms): 2,513 to 6,662 s each on 4 vCPUs (AMD EPYC, Intel Xeon).", "r²SCAN relaxation in our DFT code, 128 runs (164 atoms): 166 to 1,082 s each on 16 vCPUs (AMD EPYC, Intel Xeon).", "HSE06 single point in our DFT code, 4 runs (164 atoms): 564 to 1,004 s each on 16 vCPUs (AMD EPYC, Intel Xeon)."]}